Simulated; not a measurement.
{"formula": "Ca3Pd2Si2", "space_group": "Pbcm", "property": "plasma frequency and Fermi velocity", "method": {"name": "r²SCAN", "program": "The DFT code and BoltzTraP2 26.3.1", "known_error": "In our tests on 28 metals, its plasma frequencies missed the measured ones by 13% in the median and were mostly too high, most of all in the magnets Fe and FeSn, at 1.7 and 2.6 times the measured."}, "notes": ["BoltzTraP2 interpolated the bands from 2941 irreducible k-points. The sums over the Fermi surface are at 300 K, without spin–orbit coupling. The plasma frequency is Drude's, unscreened. All electrons are taken to have one mean free path λ, which isn't calculated. Correlations that make electrons heavier are left out."], "structure": {"cell": {"a": 5.632, "b": 8.066, "c": 13.287}, "sites": [["Ca", "4d", 0.1494, 0.2412, 0.25], ["Ca", "8e", 0.3679, 0.6156, 0.6055], ["Pd", "8e", 0.1255, 0.5259, 0.088], ["Si", "4c", 0.1076, 0.25, 0], ["Si", "4d", 0.334, 0.5908, 0.25]], "relaxed_in": "r²SCAN", "starting_structure": "a calculated one from the Alexandria database"}, "values": {"plasma_frequency_eV": 2.44, "rms_fermi_velocity_1e5_m_per_s": 3.9, "resistivity_times_mean_free_path_1e-16_ohm_m2": 34.8, "lowest_plasma_frequency_eV": 1.03, "highest_plasma_frequency_eV": 3.51, "resistivity_times_mean_free_path_along_best_axis_1e-16_ohm_m2": 18.2, "resistivity_times_mean_free_path_along_worst_axis_1e-16_ohm_m2": 136}, "ground_state": {"method": "r²SCAN", "program": "dft", "energy_above_hull_meV_per_atom": 0, "magnetic_order": "none"}, "notes_on_the_results": {"notes": ["The plasma frequency is 3.51 eV along b, 2.10 along c and 1.03 along a, with a root mean square of 2.44. On their own k-mesh, these sums have 0.32 states per eV and atom at the Fermi level.", "The resistivity times λ is 18.2 × 10⁻¹⁶ Ω m² along b, 41.7 along c and 136 along a, with a harmonic mean of 34.8."]}, "run_times": {"this_property": ["r²SCAN single point with band energies, 16 runs (28 atoms, 105 k-points): from 37 s (bands at 75 k-points) to 2.6 min (bands at 588 k-points) on 16 vCPUs, summing to 20 min.", "BoltzTraP2, band interpolation and Boltzmann transport, 6 runs (28 atoms, 9 bands): from 2 s (30 irreducible k-points) to 48 s (2,941 irreducible k-points) on 4 vCPUs, summing to 68 s.", "Together these used 5.5 vCPU-hours."]}}